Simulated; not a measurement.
{"series": "dissociative adsorption, as the face changes (reaction: SiHCl₃(g) → SiHCl₂* + Cl*; crystal: 4H-SiC; cover of the other sites: H; site: an atom of a step's edge and a top atom bonded to it)", "what_changes": "the face", "about": "These values are gathered from the members' own records, and the series may have further members that aren't given here. A pair of members is compared in the methods that have both. The methods disagree on it if two put it in opposite orders, each by more than any stated margin, and it's otherwise too close to tell if one is within that margin. Signs are counted likewise. A percentage is null where the mean size is within the margin. Agreement between methods doesn't show that they're right.", "quantities": [{"quantity": "the adsorption energy, in eV", "methods_and_checks": ["Plane-wave PAW DFT on slabs in the DFT code, with no zero-point terms. A learned potential proposed the structures, r²SCAN+rVV10 converged them, and any other method is a single point on those. This sort of step missed our check against measurements. Against 3 measured activation energies of hydrides' and HCl's sticking on Si(001) and Ge(001), with zero-point terms added and the lowest of our mechanisms for each, r²SCAN+rVV10 was off by 0.33 eV on average (98% of their mean size), and too low in each. On the same structures the error was 0.26 eV (77%) in HSE06-D3(BJ), 0.21 eV (62%) in rev-vdW-DF2, 0.19 eV (57%) in RPBE. An apparent activation energy of sticking is only a rough measure of the saddle's energy from the gas. RPBE has no dispersion term, so can put a state that dispersion binds, as it does a large adsorbed molecule, far too high. The methods' agreement is therefore also counted without it."], "members": [{"member": "(000-1) with bilayer steps, at an atom of a step's edge and a top atom bonded to it (bare Si and bare C)", "r²SCAN+rVV10": -0.48, "HSE06-D3(BJ)": -0.65, "rev-vdW-DF2": -0.45, "RPBE": 0.23, "ωB97M-V": -0.6}, {"member": "(0001) with bilayer steps, at an atom of a step's edge and a top atom bonded to it (bare C and bare Si)", "r²SCAN+rVV10": -0.63, "HSE06-D3(BJ)": -0.81, "rev-vdW-DF2": -0.58, "RPBE": 0.17, "ωB97M-V": -0.75}], "agreement": {"margin": 0.03, "all methods but RPBE": {"on_each_member's_sign": {"agree": 2, "disagree": 0}, "on_each_pair's_order": {"agree": 1, "disagree": 0}}, "all methods": {"on_each_member's_sign": {"agree": 0, "disagree": 2}, "on_each_pair's_order": {"agree": 1, "disagree": 0}}, "HSE06-D3(BJ) against r²SCAN+rVV10": {"on_each_member's_sign": {"agree": 2, "disagree": 0}, "on_each_pair's_order": {"agree": 1, "disagree": 0}, "mean_difference": -0.175, "mean_absolute_difference_as_percent_of_the_mean_size": 31.5, "mean_absolute_difference_in_changes_between_members_as_percent_of_their_mean_size": 6.7}, "rev-vdW-DF2 against r²SCAN+rVV10": {"on_each_member's_sign": {"agree": 2, "disagree": 0}, "on_each_pair's_order": {"agree": 1, "disagree": 0}, "mean_difference": 0.04, "mean_absolute_difference_as_percent_of_the_mean_size": 7.2, "mean_absolute_difference_in_changes_between_members_as_percent_of_their_mean_size": 13.3}, "ωB97M-V against r²SCAN+rVV10": {"on_each_member's_sign": {"agree": 2, "disagree": 0}, "on_each_pair's_order": {"agree": 1, "disagree": 0}, "mean_difference": -0.12, "mean_absolute_difference_as_percent_of_the_mean_size": 21.6, "mean_absolute_difference_in_changes_between_members_as_percent_of_their_mean_size": 0.0}, "RPBE against r²SCAN+rVV10": {"on_each_member's_sign": {"agree": 0, "disagree": 2}, "on_each_pair's_order": {"agree": 1, "disagree": 0}, "mean_difference": 0.755, "mean_absolute_difference_as_percent_of_the_mean_size": 136.0, "mean_absolute_difference_in_changes_between_members_as_percent_of_their_mean_size": 60.0}}}, {"quantity": "the reaction energy, in eV", "methods_and_checks": ["Plane-wave PAW DFT on slabs in the DFT code, with no zero-point terms. A learned potential proposed the structures, r²SCAN+rVV10 converged them, and any other method is a single point on those. This sort of step missed our check against measurements. Against 3 measured activation energies of hydrides' and HCl's sticking on Si(001) and Ge(001), with zero-point terms added and the lowest of our mechanisms for each, r²SCAN+rVV10 was off by 0.33 eV on average (98% of their mean size), and too low in each. On the same structures the error was 0.26 eV (77%) in HSE06-D3(BJ), 0.21 eV (62%) in rev-vdW-DF2, 0.19 eV (57%) in RPBE. An apparent activation energy of sticking is only a rough measure of the saddle's energy from the gas. RPBE has no dispersion term, so can put a state that dispersion binds, as it does a large adsorbed molecule, far too high. The methods' agreement is therefore also counted without it."], "members": [{"member": "(000-1) with bilayer steps, at an atom of a step's edge and a top atom bonded to it (bare Si and bare C)", "r²SCAN+rVV10": -3.38, "HSE06-D3(BJ)": -3.7, "rev-vdW-DF2": -3.21, "RPBE": -2.07, "ωB97M-V": -3.62}, {"member": "(0001) with bilayer steps, at an atom of a step's edge and a top atom bonded to it (bare C and bare Si)", "r²SCAN+rVV10": -2.61, "HSE06-D3(BJ)": -2.96, "rev-vdW-DF2": -2.47, "RPBE": -1.23, "ωB97M-V": -2.84}], "agreement": {"margin": 0.03, "all methods but RPBE": {"on_each_member's_sign": {"agree": 2, "disagree": 0}, "on_each_pair's_order": {"agree": 1, "disagree": 0}}, "all methods": {"on_each_member's_sign": {"agree": 2, "disagree": 0}, "on_each_pair's_order": {"agree": 1, "disagree": 0}}, "HSE06-D3(BJ) against r²SCAN+rVV10": {"on_each_member's_sign": {"agree": 2, "disagree": 0}, "on_each_pair's_order": {"agree": 1, "disagree": 0}, "mean_difference": -0.335, "mean_absolute_difference_as_percent_of_the_mean_size": 11.2, "mean_absolute_difference_in_changes_between_members_as_percent_of_their_mean_size": 3.9}, "rev-vdW-DF2 against r²SCAN+rVV10": {"on_each_member's_sign": {"agree": 2, "disagree": 0}, "on_each_pair's_order": {"agree": 1, "disagree": 0}, "mean_difference": 0.155, "mean_absolute_difference_as_percent_of_the_mean_size": 5.2, "mean_absolute_difference_in_changes_between_members_as_percent_of_their_mean_size": 3.9}, "ωB97M-V against r²SCAN+rVV10": {"on_each_member's_sign": {"agree": 2, "disagree": 0}, "on_each_pair's_order": {"agree": 1, "disagree": 0}, "mean_difference": -0.235, "mean_absolute_difference_as_percent_of_the_mean_size": 7.8, "mean_absolute_difference_in_changes_between_members_as_percent_of_their_mean_size": 1.3}, "RPBE against r²SCAN+rVV10": {"on_each_member's_sign": {"agree": 2, "disagree": 0}, "on_each_pair's_order": {"agree": 1, "disagree": 0}, "mean_difference": 1.34, "mean_absolute_difference_as_percent_of_the_mean_size": 44.9, "mean_absolute_difference_in_changes_between_members_as_percent_of_their_mean_size": 9.1}}}]}